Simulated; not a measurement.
{"formula": "TlMgFe2Cl8", "space_group": "P-1", "property": "band gap", "method": {"name": "HSE06, without phonons or spin–orbit coupling", "program": "The DFT code, with its own PAW data", "known_error": "In our tests on 44 magnetic insulators of 3d metals, HSE06 missed the measured gap, mostly an edge of absorption, by 0.7 eV on average, and was usually too wide."}, "notes": ["Spin–orbit coupling, which is left out, may narrow or close this gap.", "In our tests on 202 insulators with thallium, it took 0.15 eV off the gap in the median, and up to 1.0.", "HSE06 can hold up moments and open a false gap in a compound that is really a metal, as many with one d electron or a mixed valence are.", "HSE06 with spin–orbit coupling isn't set up here for magnets.", "The remaining notes are on the crystal's structure and ground state.", "r²SCAN+U+rVV10 can choose the wrong magnetic order, or give one to a crystal that really has none.", "With a U, an order of the d orbitals can distort a crystal far more than it really does."], "caution": "The crystal's structure or ground state is in some doubt; see the notes after the results.", "values": {"band_gap_eV": 0.43, "gap_type": null, "least_direct_gap_eV": null, "band_gap_with_spin_orbit_eV": null, "sizes_of_the_largest_moments_within_atomic_spheres_μB": {"Fe": 4.05, "Cl": 0.22}}, "structure": {"cell": {"a": 6.187, "b": 6.213, "c": 9.473, "alpha": 71.24, "beta": 89.71, "gamma": 60.54}, "sites": [["Tl", "1a", 0, 0, 0], ["Mg", "1f", 0.5, 0, 0.5], ["Fe", "2i", 0.2454, 0.5082, 0.7393], ["Cl", "2i", 0.1303, 0.4401, 0.3367], ["Cl", "2i", 0.2172, 0.9088, 0.6669], ["Cl", "2i", 0.3318, 0.3377, 0.9908], ["Cl", "2i", 0.4268, 0.7911, 0.3345]], "relaxed_in": "r²SCAN+U+rVV10 (U = 2.5 eV on Fe)", "starting_structure": "a calculated one from the Alexandria database"}, "ground_state": {"method": "r²SCAN+U+rVV10", "program": "dft", "energy_above_hull_meV_per_atom": 81, "band_gap_eV": 0.0, "band_gap_with_spin_orbit_eV": 0.0, "magnetic_order": "ferromagnetic", "kind_of_order_is_decided_in_this_method": false}, "notes_on_the_results": {"notes": ["By itself the majority spin has a gap of 4.98 eV, and the minority spin one of 0.43.", "The band edges were sought over the whole zone, but the least direct gap wasn't.", "HSE06's state is the lowest that the DFT code found in a search among other orbitals, spin states and valences, in the ground state's cell and magnetic order.", "It lies 6.1 meV per atom below the state that HSE06 reaches without a search, which has no gap.", "Atoms of Fe whose moments are alike in size in r²SCAN+U+rVV10, at about 3.71 μB, have from 3.53 to 4.05 μB in it.", "Its electrons have less symmetry than the structure, which wasn't relaxed in that state.", "A distortion would probably widen the gap.", "The search can miss a lower state, and doesn't try orders of the charges or orbitals that need a larger cell.", "The gap is from a k-mesh of 60 points, and changes by under 1% on one of 224.", "The remaining notes are on the crystal's structure and ground state.", "The crystal's relaxation began in space group R-3 with 12 atoms in the primitive cell, and didn't keep that symmetry.", "The magnetic order is undecided, since the lowest states are too close to rank with confidence.", "The ground state's Fermi level lies about 0.1 eV above a gap of about 1.4 eV, with 1 electron between them for every 12 atoms, and about 0.1 eV below a gap of about 1.5 eV, with 1 hole between them for every 12 atoms.", "The crystal comes out as a metal with its U, which suits insulators: a U favours moments, and an order of charges or orbitals that would open a gap can be missed."]}, "run_times": {"this_property": ["HSE06 single point (12 atoms, 60 k-points, spin-polarised): 38 s on 16 vCPUs (Intel Xeon).", "HSE06 search for a lower state of the electrons (12 atoms, 60 k-points, spin-polarised): 7.2 min on 16 vCPUs (Intel Xeon).", "HSE06 single point with a search for the band edges (12 atoms, 60 k-points, spin-polarised): 35 s on 16 vCPUs (Intel Xeon).", "HSE06 single point with a search for the band edges, on a denser k-mesh (12 atoms, 224 k-points, spin-polarised): 2.0 min on 16 vCPUs (Intel Xeon).", "Together these used 2.8 vCPU-hours."]}}